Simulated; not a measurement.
{"property": "capture of carriers at a defect's level", "host": "α-quartz SiO₂", "formula": "SiO2", "space_group": "P3_221", "defect": "B on a site of Si next to Sn on a site of Si", "symbol": "B_Si–Sn_Si", "level": "(+1/0)", "series": ["Capture at the levels of B_Si–Sn_Si in α-quartz SiO₂", "Capture at the (+1/0) level of B_Si in α-quartz SiO₂, alone and with a neighbouring defect", "Capture at the (+1/0) level of Sn_Si in α-quartz SiO₂, alone and with a neighbouring defect"], "method": "Every value is calculated by DFT, and not measured, in our plane-wave PAW DFT code. Each is under its method's name: the screened hybrid HSE06; DD-r²SCAN, which is r²SCAN with a share of 1/ε∞ = 0.417 of unscreened exact exchange; the middle-range hybrid HISS; or plain r²SCAN, whose gap is too narrow. The cell has 144 sites, on r²SCAN's lattice, with one mean-value k-point and smooth cutoffs centred on 510 eV (HSE06 and HISS) and 540 eV (DD-r²SCAN and r²SCAN). Each charge's start came from a search of many sites, shapes and spins in r²SCAN and HSE06, on an earlier build. HSE06 relaxed those starts. To find two states that a downhill path joins, one charge's structure is then given the other charge and relaxed. Each method relaxed both states at those spins, and followed each along the line through the minima, with closed shells kept unpolarised. Lower electronic states were searched for at both minima's structures, and not at the other points. The points take a looser SCF tolerance than the default, which moved a test's energy by under 0.2 meV. Where the carrier leaves its orbital on the defect, the difference of the two curves is extended as a straight line. Levels have Kumagai and Oba's correction (Phys. Rev. B 89, 195205), and count from that method's own band edges. The ions beyond the cell are added, as a second vibration that a point charge displaces, to the relaxation energies, Huang–Rhys factors, light, barriers and cross-sections. Cross-sections follow Alkauskas, Yan and Van de Walle (Phys. Rev. B 90, 075202), on each method's anharmonic curves. All take HSE06's electron–phonon coupling with the bands within 26 meV of the edge, uncorrected for the cell's charge, and a point charge's Sommerfeld factor at HSE06's harmonic mean mass. That analysis is by our own code. There is no spin–orbit coupling, dispersion term, vibrational entropy or narrowing of the gap by vibrations.", "lab_check": {"result": "This kind missed most of the marks that were set before it was compared with measurements. Only its levels passed. The figures are HSE06's, mostly for Si, Ge and GaN, and no gate oxide or silicon nitride was checked.", "levels": "Passed in HSE06 and DD-r²SCAN, and missed in the other two. 55 of 57 were found, and missed by 0.13 eV on average (10% of the gap), and by up to 0.67. DD-r²SCAN's missed by 0.13, HISS's by 0.18 and r²SCAN's by 0.28. Differences within a host missed by 0.14 eV, which is 90% of their mean size, though those over 0.2 eV had the right sign in 93% of pairs. The only three in oxides (Ga₂O₃ and ZnO) were all about 0.4 eV too shallow (34 to 71% of their depth). HSE06's gaps of GaN and AlN are 8% too narrow, and the other hybrids' 5 to 16% too wide. Oxides' gaps may be further off.", "relaxation_energies": "Missed. 20 were too large by 0.17 eV on average (53% of the measured mean), as an offset and not a factor, and the other hybrids' were larger still. In GaN about 0.07 eV of that comes from how the measured ones are defined. Changes within a host were good to 28%, and those over 0.1 eV had the right sign in 96% of pairs. Ten phonon energies were 37% too low, largely as they leave out the ions beyond the cell.", "light": "Missed. All 16 energies were too low, by 0.45 eV on average (17%; DD-r²SCAN's missed by 12% and HISS's by 11%) and by up to 1.3 in ZnO, though changes over 0.2 eV within a host all had the right sign. Ten widths in GaN were within 11% on average, but their order was unreliable.", "cross_sections": "Missed badly. 30 of 44 got a value. The 16 that release under three times their relaxation energy were off by a median factor of 10, and by up to 10⁵. The other 14 were off by a median factor of about 6,000, and by up to 10¹⁰ or more, nearly all too low, as were all 7 at attractive centres.", "barriers": "Missed. The cross-sections' own had a value for only 11, which missed by 0.02 eV on average, or as much as their size. Of the 16 classical barriers on the curves, 8 were under 0.1 eV, and the rest were 0.12 to 2.3 eV. So a high barrier or a small cross-section here doesn't show that the real capture is slow."}, "known_error": "A random sample, of 69 levels of 25 defects, was repeated in HSE06 in a cell about twice as large, at one k-point. In gaps over 2 eV the levels moved by 0.3% of the gap on average, the relaxation energies by 1.5% of their mean and the barriers by 5% of theirs. In narrower gaps those were 1.3%, 7% and 27%, the last mostly in a few cases. Cross-sections typically moved under twofold, but at worst by over 10⁵ (in Ge). By the later, fuller set of those repeats, about one in nine distances between the minima, and one in seven Huang–Rhys factors, moved by 10% or more. Searching 26 crossings in all coordinates changed their barriers by about 20% of their mean, and lowered 5 by over 0.1 eV. In a small cell, VASP's HSE06 repeated 172 sums of the two relaxation energies to 0.3% of their mean in the wider gaps, and to 0.5% in the narrower. In one more it ended in another electronic state, and was 55% higher. A barrier that rests on an extended curve is rough. Searching 61 defects again, with three times the random moves, found a lower state at 7 of their 183 stable charges (4%).", "definitions": "Q is the mass-weighted distance along the straight line from the higher charge's minimum (x = 0) to the lower's (x = 1). A charge's relaxation energy is its energy at the other's structure above its own minimum. Its phonon energy is from the cell's curvature along Q about that minimum, and its Huang–Rhys factor counts the phonons in its relaxation. A barrier on the curves is the least classical energy at which the two states meet, with the carrier at its band's edge. Tunnelling or a crossing off the line can make a real activation energy far lower, and a repulsive centre's field adds to it. Marcus's is (released − λ)²/4λ, for the mean relaxation energy λ, where the two are within twofold. A capture is inverted if it releases more than the final charge's relaxation energy. Light's energies are vertical ones, between the level and that band's edge. They're given where they lie in the gap and both charges keep the carrier on the defect, and don't show that it glows. A width is at half height, for a Gaussian. It takes one vibration along the line for all those in the cell, and so is narrower than they would give wherever soft and stiff ones both take part. A cross-section is for direct capture by many phonons alone, into one final structure, and is the coefficient over √(3kT/m), with the density-of-states mass. It leaves out capture through excited or hydrogen-like states, other vibrations, Auger capture and light, so a real one can be far larger. The carrier is taken to be in its band, though many oxides trap holes by themselves. A host's atom between the sites, with an empty site beside it, has sometimes just swung aside by about 1 Å, with its bonds whole. A small v is a vacancy.", "notes_with_values_in_HSE06_unless_they_name_another_method": ["Some of these results are doubtful; see the notes after them."], "band_gap_eV": {"HSE06": 7.82, "DD-r²SCAN": 10.58, "HISS": 8.97, "r²SCAN": 6.61}, "level_above_valence_band_eV": {"HSE06": 0.25, "DD-r²SCAN": 1.85, "HISS": 0.71, "r²SCAN": -0.2}, "distance_between_the_minima_u½Å": {"HSE06": 3.84, "DD-r²SCAN": 3.19, "HISS": 3.1, "r²SCAN": 2.14}, "longest_move_of_an_atom_Å": {"HSE06": 0.42, "DD-r²SCAN": 0.3, "HISS": 0.41, "r²SCAN": 0.24}, "part_of_each_relaxation_energy_from_ions_beyond_the_cell_eV": 0.33, "states": [{"charge": 1, "net_spin_μB": 2, "structure_in_HSE06": "One B lies on a 4-fold site of Si, with 4 O at 1.40 to 1.47 Å. One Sn lies on a 4-fold site of Si, with 4 O at 1.89 to 1.98 Å. Those two atoms are 3.19 Å apart.", "relaxation_is_a_rough_one_from_an_extended_curve_in": "HSE06, HISS and r²SCAN", "relaxation_energy_eV": {"HSE06": 1.13, "DD-r²SCAN": 1.58, "HISS": 1.85, "r²SCAN": 0.51}, "phonon_energy_meV": {"HSE06": 23, "DD-r²SCAN": 36, "HISS": 42, "r²SCAN": 14}, "Huang_Rhys_factor": {"HSE06": 38.0, "DD-r²SCAN": 38.0, "HISS": 39.0, "r²SCAN": 15.0}}, {"charge": 0, "net_spin_μB": 1, "structure_in_HSE06": "One B lies on a 4-fold site of Si, with 4 O at 1.40 to 1.50 Å. One Sn lies on a 4-fold site of Si, with 4 O at 1.90 to 1.97 Å. Those two atoms are 3.06 Å apart.", "relaxation_energy_eV": {"HSE06": 1.49, "DD-r²SCAN": 2.16, "HISS": 1.96, "r²SCAN": 0.58}, "phonon_energy_meV": {"HSE06": 28, "DD-r²SCAN": 40, "HISS": 44, "r²SCAN": 22}, "Huang_Rhys_factor": {"HSE06": 43.0, "DD-r²SCAN": 48.0, "HISS": 39.0, "r²SCAN": 14.0}}], "electron_capture": {"reaction": "B_Si–Sn_Si(+1) + e⁻ → B_Si–Sn_Si(0)", "centre": "attractive", "energy_released_eV": {"HSE06": 7.57, "DD-r²SCAN": 8.73, "HISS": 8.27, "r²SCAN": 6.81}, "barrier_rests_on_an_extended_curve_in": "HSE06, DD-r²SCAN, HISS and r²SCAN", "barrier_on_the_curves_eV": {"HSE06": "over 2.5", "DD-r²SCAN": "over 2.5", "HISS": "over 2.5", "r²SCAN": "over 2.5"}, "Marcus's_barrier_eV": {"HSE06": "over 2.5", "DD-r²SCAN": "over 2.5", "HISS": "over 2.5", "r²SCAN": "over 2.5"}, "emitted_light_eV": {"HSE06": 6.09, "DD-r²SCAN": 6.57, "HISS": 6.31, "r²SCAN": 6.23}, "its_width_at_0_K_eV": {"HSE06": 0.58, "DD-r²SCAN": 0.77, "HISS": 0.7, "r²SCAN": 0.52}, "absorbed_light_that_frees_the_carrier_eV": {"DD-r²SCAN": 10.31}, "doubts_on_the_cross_section": "In HSE06 the capture releases over three times its relaxation energy, where one vibration gives far too little, and other routes usually take over. An attractive centre often captures much faster through its hydrogen-like states.", "direct_multiphonon_cross_section_at_300_K_cm²": {"HSE06": "under 1e-24", "DD-r²SCAN": "under 1e-24", "HISS": "under 1e-24", "r²SCAN": "under 1e-24"}, "in_HSE06": {"coupling_eV_per_u½Å": 0.032, "coupling_taken_at": "B_Si–Sn_Si(+1)", "Sommerfeld_factor_at_300_K": 25.0}}, "hole_capture": {"reaction": "B_Si–Sn_Si(0) + h⁺ → B_Si–Sn_Si(+1)", "centre": "neutral", "energy_released_eV": {"HSE06": 0.25, "DD-r²SCAN": 1.85, "HISS": 0.71, "r²SCAN": -0.2}, "barrier_rests_on_an_extended_curve_in": "HSE06, DD-r²SCAN, HISS and r²SCAN", "barrier_on_the_curves_eV": {"DD-r²SCAN": 0.0}, "Marcus's_barrier_eV": {"HSE06": 0.21, "DD-r²SCAN": 0.0, "HISS": 0.19, "r²SCAN": 0.25}, "emitted_light_eV": {"DD-r²SCAN": 0.27}, "absorbed_light_that_frees_the_carrier_eV": {"HSE06": 1.74, "DD-r²SCAN": 4.01, "HISS": 2.67, "r²SCAN": 0.38}, "direct_multiphonon_cross_section_at_300_K_cm²": {"HSE06": 1.9e-18, "DD-r²SCAN": 1e-15, "HISS": 5.8e-19, "r²SCAN": 1.5e-20}, "its_range_among_the_hybrids_in_decades": 3.2, "in_HSE06": {"coupling_eV_per_u½Å": 0.0053, "coupling_taken_at": "B_Si–Sn_Si(+1)", "Sommerfeld_factor_at_300_K": 1.0, "coefficient_at_300_K_cm³_per_s": 1.1e-11, "cross_section_cm²": {"150 K": 8.1e-20, "450 K": 7.3e-18}, "its_activation_energy_near_300_K_eV": 0.1}}, "agreement_between_methods": {"the_level_lies": {"in the gap's lower half": "HSE06, DD-r²SCAN and HISS", "outside the gap": "r²SCAN"}, "the_lower_barrier_on_the_curves_is": {"the hole's": "HSE06, DD-r²SCAN, HISS and r²SCAN"}, "the_electron's_capture_is": {"inverted": "HSE06, DD-r²SCAN, HISS and r²SCAN"}, "the_hole's_capture_is": {"not inverted": "HSE06, HISS and r²SCAN", "inverted": "DD-r²SCAN"}, "range_of_λ_among_the_hybrids_as_percent_of_its_mean": 35}, "atoms_in_HSE06": {"orbital_that_takes_the_carrier": "By Löwdin's projections at x = 0.5 and one k-point, which can make like atoms differ, it has 37% on O4 (mostly p), 26% on O1 (mostly p) and 6% on O8 (mostly p), and 5% on the half of the atoms that is furthest from the defect.", "bonds_and_near_distances_that_change_most_Å_from_+1_to_0": ["O1–O4 2.20 → 2.37", "Si2–O4 1.688 → 1.609", "O2–B1 1.422 → 1.499", "O4–B1 1.473 → 1.417", "Si1–O1 1.651 → 1.597", "O3–B1 1.447 → 1.497", "Si2–O9 1.594 → 1.625"], "columns": "atom | place at x = 0, in Å from the defect's middle | move to x = 1, in Å | moments at x = 0 and 1, in μB | Bader charges likewise", "nearest_atoms": ["B1 | -0.56 1.15 0.95 | 0.10 -0.03 0.12 | 0.03 0.01 | 2.46 2.46", "Sn1 | 0.56 -1.15 -0.95 | -0.08 0.10 0.10 | 0.02 0.02 | 2.62 2.60", "O1 | -1.38 0.76 2.01 | 0.09 0.16 0.17 | 0.29 0.01 | -1.42 -1.65", "O2 | -0.59 0.25 -0.15 | -0.23 -0.07 0.12 | 0.46 0.50 | -1.12 -1.03", "O3 | -0.81 2.35 0.18 | 0.03 -0.08 -0.02 | 0.45 0.41 | -1.26 -1.30", "O4 | 0.71 1.32 1.69 | 0.21 -0.20 -0.31 | 0.55 0.00 | -1.17 -1.66", "O5 | 1.67 -0.53 -2.35 | -0.08 0.03 0.06 | 0.00 0.00 | -1.46 -1.47", "O6 | -0.66 -2.45 -1.61 | 0.02 0.03 0.04 | 0.00 0.00 | -1.46 -1.49", "O7 | 1.61 -1.75 0.50 | 0.02 -0.01 -0.02 | 0.01 0.01 | -1.46 -1.48", "Si1 | -2.88 0.94 2.68 | 0.07 0.02 0.00 | 0.01 0.00 | 3.35 3.35", "Si2 | 1.94 0.83 2.74 | 0.00 -0.01 -0.14 | 0.01 0.00 | 3.35 3.35", "O8 | 3.23 0.67 1.82 | 0.19 -0.07 0.17 | 0.05 0.00 | -1.64 -1.68", "O9 | 2.07 1.99 3.82 | -0.07 0.05 -0.15 | 0.01 0.00 | -1.67 -1.67"]}, "curves_in_HSE06": {"columns": "x | Q in u½Å | the cell's energy in eV above its own minimum, of B_Si–Sn_Si(+1) | of B_Si–Sn_Si(0). Brackets mark a point that the curve leaves out, as one charge's electrons are changing their state there or before it, and a dash one that wasn't obtained.", "points": ["-1.52 | -5.83 | 2.606 | –", "-1.13 | -4.34 | 1.407 | –", "-0.76 | -2.92 | 0.614 | –", "-0.42 | -1.61 | 0.177 | (1.789)", "0.00 | 0.00 | 0.000 | 1.156", "0.25 | 0.96 | 0.053 | 0.698", "0.50 | 1.92 | 0.185 | 0.324", "0.75 | 2.88 | (0.342) | 0.085", "1.00 | 3.84 | (0.470) | 0.000", "1.33 | 5.09 | (0.682) | 0.158", "1.63 | 6.24 | – | 0.618", "1.93 | 7.40 | – | 1.414", "2.24 | 8.58 | – | 2.607"]}, "host_crystal": {"primitive_cell_Å": ["4.9192 0.0000 0.0000", "-2.4596 4.2602 0.0000", "0.0000 0.0000 5.4160"], "supercell_matrix": [[-2, 1, 0], [-2, -3, 0], [2, 1, 2]], "nearest_image_Å": 13, "means_over_directions_in_r²SCAN": {"optical_permittivity": 2.4, "static_permittivity": 4.5, "mean_longitudinal_optical_phonon_meV": 124}, "masses_of_one_band_and_valley_in_HSE06": {"electron": {"density_of_states": 0.49, "harmonic_mean": 0.49}, "hole": {"density_of_states": 4.2, "harmonic_mean": 3.0}}}, "notes_on_the_results": {"notes_with_values_in_HSE06_unless_they_name_another_method": ["The search for starts, in HSE06 or r²SCAN, met a state well under its own lowest B_Si–Sn_Si(+1), at this charge or another, in which the host had rearranged further or another defect had formed. That state wasn't taken as a start.", "In DD-r²SCAN and HISS the carrier changes its orbital on the defect between the minima. The curves keep to one orbital, so barriers beyond that change are less sure.", "In r²SCAN the level lies outside the gap, so one of the two charges would give up its carrier to a band.", "A level that involves a strongly relaxed state can depend on the cell. "]}, "run_times": ["HSE06 relaxation and search for lower electronic states in our DFT code, 3 runs (144 atoms): 24 to 37 s each on one H100.", "HSE06 in our DFT code: both charges' relaxations, the points of both curves, and the searches for lower electronic states (144 atoms): 183 s on one H100.", "HSE06 relaxation of the perfect supercell, and band edges in the primitive cell, in our DFT code (144 atoms): 15 s on one H200.", "HSE06 electron–phonon couplings with the band edges in our DFT code (144 atoms): 80 s on one H100.", "DD-r²SCAN in our DFT code: both charges' relaxations, the points of both curves, and the searches for lower electronic states (144 atoms): 354 s on one H100.", "DD-r²SCAN relaxation of the perfect supercell, and band edges in the primitive cell, in our DFT code (144 atoms): 14 s on one H200.", "HISS in our DFT code: both charges' relaxations, the points of both curves, and the searches for lower electronic states (144 atoms): 367 s on one H100.", "HISS relaxation of the perfect supercell, and band edges in the primitive cell, in our DFT code (144 atoms): 24 s on one H200.", "r²SCAN in our DFT code: both charges' relaxations, the points of both curves, and the searches for lower electronic states (144 atoms): 757 s on 32 vCPUs (AMD EPYC 9755).", "r²SCAN relaxation of the perfect supercell, and band edges in the primitive cell, in our DFT code (144 atoms): 10 s on 32 vCPUs (AMD EPYC)."]}